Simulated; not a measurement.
{"formula": "C18H15ClO4", "space_group": "P2_1", "property": "relaxed structure and formation energy", "method": {"name": "r²SCAN+rVV10", "program": "dft", "known_error": "On molecular and organic crystals with hydrogen in our tests, none with a Hubbard U, it put 14 formation energies 0.1 eV per atom below their measured enthalpies, and made volumes 5% too small, on average. Its competing phases and elements may have used any of our builds. Put on one zero, their energies agreed within 0.13 meV per atom in nine of ten, but about one magnetic run in fifty ended in another state."}, "notes": ["The hull is built from a list of measured and predicted phases of these elements, in the same method. Most of those were relaxed by a learned potential and then loosely by DFT, which in a few left the potential's cell as it was.", "The formation energy leaves out zero-point energy, which matters with so much hydrogen.", "The cohesive energy is relative to free atoms, and not to free molecules.", "An organic compound can lie far above the hull and still keep, since its bonds change only over high barriers.", "The groups are judged by their atoms' distances, and leave out bonds to metals.", "A label such as C1 counts that element's sites, in the structure's order.", "The formation energy is relative to graphite, H₂ molecules, O₂ molecules and Cl₂ molecules.", "Our list of phases has no other structure of this formula, so none was compared.", "In a crystal of molecules, the gap in r²SCAN+rVV10 was typically 35 to 45% narrower than by G₀W₀ in our tests."], "structure": {"cell": {"a": 9.802, "b": 6.45, "c": 12.979, "beta": 109.27}, "sites": [["C", "2a", 0.0331, -0.0018, 0.1859], ["C", "2a", 0.0874, 0.1009, 0.6883], ["C", "2a", 0.1226, 0.4478, 0.9938], ["C", "2a", 0.1447, 0.9824, 0.7819], ["C", "2a", 0.1601, 0.1108, 0.613], ["C", "2a", 0.2712, 0.8683, 0.7977], ["C", "2a", 0.2796, 0.4134, 0.0628], ["C", "2a", 0.2867, 1, 0.6272], ["C", "2a", 0.3031, 0.4882, 0.3423], ["C", "2a", 0.3079, 0.7893, -0.0001], ["C", "2a", 0.313, 0.4968, 0.2385], ["C", "2a", 0.3395, 0.876, 0.7185], ["C", "2a", 0.3409, 0.7421, 0.8967], ["C", "2a", 0.3414, 0.6671, 0.4061], ["C", "2a", 0.3597, 0.6721, 0.1976], ["C", "2a", 0.3648, 0.6221, 0.0858], ["C", "2a", 0.3894, 0.8442, 0.3669], ["C", "2a", 0.3998, 0.8473, 0.262], ["H", "2a", -0.0131, 0.1842, 0.6733], ["H", "2a", 0.0189, 0.0256, 0.2644], ["H", "2a", 0.0759, 0.1352, 0.1583], ["H", "2a", 0.1047, 0.8667, 0.1902], ["H", "2a", 0.0881, 0.9783, 0.8409], ["H", "2a", 0.1936, 0.8226, 0.9845], ["H", "2a", 0.2658, 0.3498, 0.372], ["H", "2a", 0.3288, 0.2995, 0.0241], ["H", "2a", 0.3324, 0.6666, 0.4872], ["H", "2a", 0.3427, 0.0131, 0.5683], ["H", "2a", 0.3654, 0.9341, 0.031], ["H", "2a", 0.4197, 0.9807, 0.4181], ["H", "2a", 0.4373, 0.7867, 0.7317], ["H", "2a", 0.4379, 0.9837, 0.2311], ["H", "2a", 0.4766, 0.5893, 0.0914], ["O", "2a", 0.0253, 0.4781, 0.0299], ["O", "2a", 0.1094, 0.4499, 0.8885], ["O", "2a", 0.2834, 0.334, 0.1672], ["O", "2a", 0.4316, 0.612, 0.8965], ["Cl", "2a", 0.0897, 0.2625, 0.4976]], "relaxed_in": "r²SCAN+rVV10", "before_relaxation": {"source": "a measured one from the Crystallography Open Database", "space_group": "P2_1", "cell": {"a": 9.998, "b": 6.545, "c": 13.109, "beta": 109.81}, "sites": [["C", "2a", 0.0352, 0, 0.1851], ["C", "2a", 0.0945, 0.1008, 0.6885], ["C", "2a", 0.122, 0.452, 0.9949], ["C", "2a", 0.1487, 0.9861, 0.783], ["C", "2a", 0.162, 0.1069, 0.6126], ["C", "2a", 0.2735, 0.8715, 0.8], ["C", "2a", 0.2774, 0.4196, 0.0629], ["C", "2a", 0.2871, 0.9995, 0.6295], ["C", "2a", 0.305, 0.4914, 0.3421], ["C", "2a", 0.3078, 0.7909, 0.0011], ["C", "2a", 0.3135, 0.5034, 0.239], ["C", "2a", 0.3398, 0.875, 0.7217], ["C", "2a", 0.341, 0.7466, 0.8996], ["C", "2a", 0.3417, 0.6679, 0.4058], ["C", "2a", 0.3592, 0.6727, 0.1991], ["C", "2a", 0.3642, 0.6248, 0.0881], ["C", "2a", 0.387, 0.8419, 0.3664], ["C", "2a", 0.3957, 0.8476, 0.2609], ["H", "2a", 0.0093, 0.1764, 0.676], ["H", "2a", 0.0301, 0.0337, 0.2565], ["H", "2a", 0.0759, 0.1155, 0.1581], ["H", "2a", 0.0952, 0.8792, 0.1911], ["H", "2a", 0.1022, 0.9852, 0.8353], ["H", "2a", 0.2035, 0.8024, 0.9826], ["H", "2a", 0.2759, 0.3698, 0.3682], ["H", "2a", 0.3225, 0.3213, 0.026], ["H", "2a", 0.3355, 0.6686, 0.4766], ["H", "2a", 0.3366, 0.01, 0.5794], ["H", "2a", 0.3503, 0.9239, 0.0311], ["H", "2a", 0.4127, 0.9596, 0.4113], ["H", "2a", 0.4212, 0.7924, 0.7309], ["H", "2a", 0.4256, 0.9674, 0.2337], ["H", "2a", 0.4649, 0.5942, 0.0951], ["O", "2a", 0.0263, 0.4784, 0.0312], ["O", "2a", 0.107, 0.4578, 0.8899], ["O", "2a", 0.284, 0.3406, 0.1672], ["O", "2a", 0.4287, 0.6156, 0.8983], ["Cl", "2a", 0.0924, 0.2557, 0.4983]]}}, "values": {"formation_energy_eV_per_atom": -0.206, "energy_above_hull_meV_per_atom": 229, "cohesive_energy_eV_per_atom": 5.11, "band_gap_eV": 2.92, "gap_is_direct": false, "least_direct_gap_eV": 2.93, "density_g_per_cm3": 1.42, "volume_Å3_per_atom": 10.19, "magnetic_order": "none", "covalent_groups_of_non_metals_per_formula_unit": {"C18H15ClO4": 1}, "dimensions_of_bonding": 0, "is_polar": true, "nearest_neighbours_Å": {"C–H": 1.08, "C–O": 1.21, "C–C": 1.38, "C–Cl": 1.73}, "neighbours": {"C1": "3 H at 1.09 Å and 1 O at 1.45 Å", "C2, C4, C8, C9, C12, C14, C17 and C18": "1 H at 1.08 to 1.09 Å and 2 C at 1.38 to 1.40 Å (C–C–C 117 to 121°)", "C3": "2 O at 1.21 and 1.33 Å (125° apart) and 1 C at 1.52 Å", "C5": "2 C at 1.39 Å (122° apart) and 1 Cl at 1.73 Å", "C6 and C15": "3 C at 1.38 to 1.50 Å", "C7": "1 H at 1.09 Å, 1 O at 1.44 Å and 2 C at 1.52 and 1.56 Å", "C10": "2 H at 1.09 and 1.10 Å (106° apart) and 2 C at 1.51 and 1.52 Å (C–C–C 112°)", "C11 and C13": "1 O at 1.22 to 1.37 Å and 2 C at 1.38 to 1.51 Å", "C16": "1 H at 1.10 Å and 3 C (1 at 1.50, 1 at 1.52 and 1 at 1.56 Å)", "H1, H2, H3, H4, H5, H6, H7, H8, H9, H10, H11, H12, H13, H14 and H15": "1 C at 1.08 to 1.10 Å", "O1 and O4": "1 C at 1.21 to 1.22 Å", "O2 and O3": "2 C at 1.33 to 1.45 Å (107 to 116° apart)", "Cl": "1 C at 1.73 Å"}, "lowest_mixture_of_other_formulas": [{"formula": "C", "share_of_atoms": 0.434}, {"formula": "(H3O)Cl·3H2O", "space_group": "P2_1", "share_of_atoms": 0.368, "formation_energy_eV_per_atom": -1.045, "structure_is_by_analogy": true}, {"formula": "CH4", "space_group": "I-43m", "share_of_atoms": 0.197, "formation_energy_eV_per_atom": -0.258, "structure_is_from": "the Materials Project"}], "energy_above_that_mixture_meV_per_atom": 229}, "measured": ["Measured at 93 K: a = 9.998 Å, b = 6.545 Å, c = 13.109 Å and β = 109.81° (Journal of the American Chemical Society, 2011; COD 4105687). The relaxed volume is 4.0% smaller. In the measured cell, the relaxed fractional coordinates put every atom but H within 0.08 Å of its measured place, and every H within 0.23 Å. A measured place of H is often rough, above all where it was found with X-rays, which hardly see H and put it too near the atom that it is bonded to."], "notes_on_the_results": {"notes": ["DFT reaches this structure both by itself and after a learned potential has taken the relaxation's first steps. No distortion of lower symmetry was looked for, except any that an order of spins or orbitals brings, so the crystal may be unstable against one.", "The strongest bonds, judged by their lengths, form separate C₁₈H₁₅O₄Cl groups, and the shortest contact between those is H–O at 2.22 Å. Between atoms other than H it is C–O at 3.22 Å.", "No moments survive from a start with parallel spins.", "The band gap is indirect, from the zone-boundary point k = (0, 0, 0.5) to the zone-boundary point k = (0.5, 0, −0.5). The least direct gap lies at the zone-boundary point k = (0.5, 0, −0.5). Here k is in the reciprocal axes of the conventional cell."]}, "run_times": {"relaxation_and_ground_state": ["The learned potential PET-MAD, first guess at the structure, which DFT may not use (76 atoms): 65 s on 4 vCPUs (AMD EPYC).", "r²SCAN+rVV10 single point, 2 runs (76 atoms, 12 k-points, spin-polarised): 15 to 18 s each on 16 vCPUs (AMD EPYC).", "r²SCAN+rVV10 relaxation, 3 runs (76 atoms): from 25 s (12 k-points, 12 steps) to 51 s (50 k-points, 2 steps) on 16 vCPUs, summing to 1.9 min.", "r²SCAN+rVV10 single point with band energies, 3 runs (76 atoms, 12 k-points): from 19 s (bands at 15 k-points) to 31 s (bands at 28 k-points) on 16 vCPUs (AMD EPYC), summing to 78 s.", "Together these used 64 vCPU-minutes."]}}